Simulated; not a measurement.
{"formula": "Na2O", "space_group": "Fm-3m", "property": "relaxed structure and ground state", "method": {"name": "optB86b-vdW", "program": "VASP 6.6.1", "in_general": "The crystal is relaxed with density functional theory in VASP, a plane-wave PAW code, using optB86b-vdW, a nonlocal van der Waals functional, with spin. DFT starts from a learned potential's guess (PET-MAD or PET-OMat) where that lies near the starting structure, and from the starting structure too where the guess goes far. A few collinear magnetic orders are tried wherever a moment survives, and the relaxation keeps the starting symmetry unless such an order lowers it. All this is at 0 K, for perfectly ordered crystals, without zero-point energy, spin–orbit coupling or a Hubbard U. VASP gives the energies, forces and stresses, and our own optimiser moves the atoms and the cell, with the stress corrected for the finite cutoff."}, "values": {"volume_Å3_per_atom": 14.18, "density_g_per_cm3": 2.42, "formation_energy_eV_per_atom": -1.332, "band_gap_eV": 2.03, "least_direct_gap_eV": 2.03, "magnetic_order": "none"}, "structure": {"cell": {"a": 5.541}, "sites": [["Na", "8c", 0.25, 0.25, 0.25], ["O", "4a", 0, 0, 0]], "relaxed_in": "optB86b-vdW", "starting_structure": "a measured one from the Crystallography Open Database", "before_relaxation": {"space_group": "Fm-3m", "cell": {"a": 5.55}, "sites": [["Na", "8c", 0.25, 0.25, 0.25], ["O", "4a", 0, 0, 0]]}}, "measured": ["Measured at an unlisted temperature: a = 5.550 Å (Zintl et al., Zeitschrift für Elektrochemie und angewandte physikalische Chemie 40, 588, 1934; COD 1010876). Cells that old were often given in kX units, and so may be 0.2% too short. The relaxed volume is 0.5% smaller."], "notes_on_the_results": {"notes": ["Relaxed Na₂O: space group Fm-3m, 3 atoms in the primitive cell, 14.18 Å³ per atom, 2.42 g/cm³", "Neighbours: Na has 4 O at 2.40 Å [NaO₄ tetrahedron]. O has 8 Na at 2.40 Å [ONa₈ cube]. The shortest Na–Na distance is 2.77 Å.", "Formation energy: −1.332 eV per atom, from bcc Na (space group Im-3m) and O₂ molecules.", "Magnetism: no moments survive from a start with parallel spins.", "Band gap (optB86b-vdW): 2.03 eV, direct, at Γ. The valence bands are as high at a point near k = (0.25, 0.25, 0), to within 0.01 eV. Here k is in the reciprocal axes of the conventional cell."]}, "run_times": {"this_calculation": ["VASP, optB86b-vdW single point, 2 runs (3 atoms): 10 s (5×5×5 k-mesh, spin-polarised, light settings) and 16 s (8×8×8 k-mesh) on 16 vCPUs (Intel Xeon).", "The learned potential PET-OMat, finite-difference Hessian to precondition DFT's relaxation (3 atoms): 10 s on 4 vCPUs (AMD EPYC).", "VASP, optB86b-vdW relaxation (3 atoms, 5×5×5 k-mesh, 3 steps): 22 s on 16 vCPUs (Intel Xeon).", "VASP, optB86b-vdW single point with band energies (3 atoms, 6×6×6 k-mesh, bands at 78 k-points): 20 s on 16 vCPUs (AMD EPYC).", "Together these used 19 vCPU-minutes."]}}